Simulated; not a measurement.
{"what": "The passage of one Ag atom through graphene with a divacancy whose 4 rim atoms are replaced by O.", "series": ["Metals through graphene with a divacancy whose 4 rim atoms are replaced by O (the metal changes)", "Ag through openings in graphene (the opening changes)"], "method": "Plane-wave PAW DFT in our DFT code, with a smooth cutoff about 540 eV, Gaussian smearing of 0.05 eV, a dipole correction and a search for lower electronic states at each minimum and top. Structures, and every value that names no other method, are from r²SCAN+rVV10 on a shifted 2×2 k-mesh, at its own lattice constant. The values of HSE06+rVV10, rev-vdW-DF2, RPBE are single points at those structures, and not their own minima or saddles. HSE06's rVV10 has our DFT code's own fitted damping. RPBE has no dispersion. VASP 6.6.1 repeated r²SCAN+rVV10's single points with its own PAW datasets, at 600 eV. Each value under energies includes the change that r²SCAN+rVV10 gave on a shifted 4×4 k-mesh. The periodic cell is neutral, with one guest, and the sheet free-standing, with no substrate, metal film or field. Energies are static, with no zero-point or thermal terms, and with collinear spin and no spin–orbit coupling.", "search": "The learned potential PET-MAD-S 1.6 proposed the structures: it dropped the atom on up to ten spots of each face (or of one, where they're alike) and put it at 16 random places in the sheet, all within 2.5 Å of the defect's middle, and relaxed 12 ways through, of which 2 had their minima relaxed in DFT. The minima and tops given here were then relaxed in r²SCAN+rVV10, with every atom free and the cell fixed, the tops by a climbing elastic band. The atom was also dropped into the widest channel in r²SCAN+rVV10 itself. The path is the lowest over all those hops, which may be joined through copies by symmetry. Hops that looked far lower than the highest weren't climbed. No path was tried on which the atom stays behind in place of one of the sheet's, so a lower route may exist. The landings and the path were chosen on the coarser k-mesh. In choosing the deepest minimum, one more within 0.15 eV of the lowest was also compared on the finer one. The hops include a band down the opening's middle, which r²SCAN+rVV10 climbed with no proposal.", "lab_check": "The barriers are unchecked, as we found no measured one for a metal's passage through a known opening. Against related measurements, mostly on supported sheets or bulk crystals, r²SCAN+rVV10 missed two of our marks. Taking a top under the free atom's energy plus 0.3 eV as passable, it gave 4 of 5 reported outcomes (3 of them inferred with DFT's help), but not the only one that was blocked, Au at bilayer silica. For K on graphene it gave a binding 46% (0.46 eV) stronger, and a height just over 7% lower, than those on graphite, against marks of 25% and 7%. It met our marks on 6 bond lengths in graphene's holes (1.2% off on average; 4 are EXAFS fits of N-doped carbon powders) and on adatoms' sites and magnetism (5 of 6 right, but not Co's site).", "known_errors": "The search can miss a lower path or minimum. A second one, with other random starts and twice the effort, moved 5 of 58 random cases' barriers by over 0.1 eV: one down by 0.4 eV (53%), and four up by 8 to 14%. Another learned potential led DFT to a barrier over 0.1 eV lower in 2 of 27 (by 4 to 5%), and to such a deeper minimum in 1 of 28 (by 7% of its binding). Cells about twice as large moved 10 barriers by 0.05 eV on average (1.5% of their mean, but 45% of the smallest), and their binding energies by up to 7%, though the cases that depend most on the k-mesh weren't among them. In 4 cases VASP, on the same structures, differed by up to 0.02 eV in the barrier (at most 8%) and up to 0.13 eV in the binding energy (29% of that one).", "definitions": "A minimum counts if the guest has pulled none of the sheet's atoms from its place and lies within 3.3 Å of the defect's axis, or else only where no other was found. A landing is the lowest such one that an atom dropped from that side relaxed into, which can lie within the sheet, or at which the proposed paths stopped at over 0.5 Å from the middle on that side, if the way from there has the same top. A barrier is the path's top over that landing, so it leaves out the energy to get away again afterwards. The binding energy is the free atom's and the empty sheet's, less that of the deepest minimum that counts, which needn't lie on the path. A height is over the sheet's middle plane, as that lies about the atom. The solid metal is fcc Ag.", "empty_sheet": {"cell": "C66O4", "unstrained_lattice_constant_A": 2.455, "faces_are_alike": true, "widest_straight_channel_radius_to_the_nuclei_A": 1.9, "buckling_A": 0.01, "cell_moment_muB": {"r²SCAN+rVV10": 0.0, "HSE06+rVV10": 0.0, "rev-vdW-DF2": 0.0, "RPBE": 0.0, "r²SCAN+rVV10 in VASP": 0.0}, "work_function_of_the_upper_face_eV": 3.96, "about": "This is the lowest form that was found from starts near the plain cut. One whose atoms have hopped to other sites could be lower.", "largest_move_as_the_opening_relaxed_A": 0.1}, "free_atom_moment_muB": {"r²SCAN+rVV10": 1.0, "HSE06+rVV10": 1.0, "rev-vdW-DF2": 1.0, "RPBE": 1.0, "r²SCAN+rVV10 in VASP": 1.0}, "energies": {"barrier_from_above_eV": {"r²SCAN+rVV10": 1.82, "HSE06+rVV10": 2.06, "rev-vdW-DF2": 2.02, "RPBE": 2.27, "r²SCAN+rVV10 in VASP": 1.82}, "binding_energy_eV": {"r²SCAN+rVV10": 0.3, "HSE06+rVV10": 0.16, "rev-vdW-DF2": 0.15, "RPBE": -0.31, "r²SCAN+rVV10 in VASP": 0.31}, "top_over_the_free_atom_eV": {"r²SCAN+rVV10": 1.51, "HSE06+rVV10": 1.9, "rev-vdW-DF2": 1.88, "RPBE": 2.58, "r²SCAN+rVV10 in VASP": 1.51}, "deepest_minimum_over_the_solid_metal_eV": {"r²SCAN+rVV10": 2.86}, "top_over_the_solid_metal_eV": {"r²SCAN+rVV10": 4.68}, "deepest_minimum_over_an_adatom_on_the_perfect_sheet_eV": {"r²SCAN+rVV10": -0.03, "HSE06+rVV10": 0.02, "rev-vdW-DF2": 0.02, "RPBE": 0.07}, "top_over_an_adatom_on_the_perfect_sheet_eV": {"r²SCAN+rVV10": 1.79, "HSE06+rVV10": 2.07, "rev-vdW-DF2": 2.04, "RPBE": 2.34}}, "agreement": {"barrier_from_above": "The 4 functionals span 0.45 eV (25% of r²SCAN+rVV10's value), and agree on the sign.", "binding_energy": "The 4 functionals span 0.61 eV (203% of r²SCAN+rVV10's value), and differ in sign.", "top_over_the_free_atom": "The 4 functionals span 1.07 eV (71% of r²SCAN+rVV10's value), and agree on the sign."}, "rates": {"about": "log₁₀ of the passages a second of an atom at the upper landing, by Arrhenius's law with an assumed, and not calculated, attempt frequency of 10¹³ per second. It leaves out getting away on the far side, and the atom's leaving by easier ways.", "at_100_C": {"r²SCAN+rVV10": -11.6, "HSE06+rVV10": -14.8, "rev-vdW-DF2": -14.3, "RPBE": -17.7, "spread_in_decades": 6.1}, "at_400_C": {"r²SCAN+rVV10": -0.6, "HSE06+rVV10": -2.4, "rev-vdW-DF2": -2.1, "RPBE": -4.0, "spread_in_decades": 3.4}}, "landing_from_above": {"height_A": 2.31, "nearest_neighbours_A": {"O": [2.99, 2.99, 2.99, 2.99]}, "guest_hirshfeld_moment_muB": 0.85, "guest_bader_charge_e": 0.05, "largest_move_of_a_sheet_atom_A": 0.03, "cell_moment_muB": {"r²SCAN+rVV10": 1.0, "HSE06+rVV10": 1.0, "rev-vdW-DF2": 1.0, "RPBE": 1.0, "r²SCAN+rVV10 in VASP": 1.0}, "work_function_of_the_upper_face_eV": 4.27}, "top_of_the_path": {"height_A": -1.5, "nearest_neighbours_A": {"O": [2.19, 2.42]}, "guest_hirshfeld_moment_muB": 0.09, "guest_bader_charge_e": 0.71, "sheet_bonds_opened": ["C–O from 1.38 to 1.89 Å"], "largest_move_of_a_sheet_atom_A": 0.94, "cell_moment_muB": {"r²SCAN+rVV10": 1.0, "HSE06+rVV10": 1.0, "rev-vdW-DF2": 1.0, "RPBE": 1.0, "r²SCAN+rVV10 in VASP": 1.0}, "work_function_of_the_upper_face_eV": 4.06, "energy_of_bending_the_sheet_alone_eV": 2.32}, "path": {"about": "From above to below, in r²SCAN+rVV10, without the finer mesh. Energies count from the landing from above, and the images' include the smearing's entropy.", "steps": [{"minimum_eV": 0.0, "height_A": 2.31, "nearest_neighbours_A": {"O": [2.99, 2.99, 2.99, 2.99]}}, {"hop": "climbed", "top_eV": 1.25, "images_height_A": [2.31, 2.6, 2.71, 2.72, 2.36, 2.26, 2.21, 1.99, 1.76], "images_eV": [0.0, 0.03, 0.06, 0.11, 0.38, 1.25, 0.88, 0.69, 0.64], "images_cell_moment_muB": [1.0, 1.0, 1.0, 1.0, 1.0, 0.0, 0.0, 0.0, 0.0]}, {"minimum_eV": 0.64, "height_A": 1.76, "nearest_neighbours_A": {"C": [2.08]}}, {"hop": "climbed", "top_eV": 1.82, "images_height_A": [1.76, 1.31, 0.52, -0.65, -1.03, -1.26, -1.5, -1.8, -2.31], "images_eV": [0.64, 0.77, 1.09, 1.36, 1.36, 1.67, 1.82, 0.27, 0.0], "images_cell_moment_muB": [0.0, 0.0, 0.0, 0.0, 0.0, 1.0, 1.0, 1.0, 1.0]}, {"minimum_eV": 0.0, "height_A": -2.31, "nearest_neighbours_A": {"O": [2.99, 2.99, 2.99, 2.99]}}], "higher_paths_tops_eV": [2.18, 2.18]}, "structures": {"about": "Cartesian positions in Å, from r²SCAN+rVV10, of the guest and of 24 of the sheet's atoms about its way.", "cell": [[14.728, 0.0, 0.0], [-7.364, 12.755, 0.0], [0.0, 0.0, 14.0]], "empty": ["C -1.78 2.49 0.00", "O -0.58 1.81 0.00", "C -1.82 3.88 0.00", "C 1.82 -3.88 0.00", "O 0.58 -1.81 0.00", "C 1.78 -2.49 0.00", "O 1.86 0.41 0.00", "C 3.04 -0.30 0.00", "C 0.63 2.48 0.00", "C 1.84 1.78 0.00", "C 0.63 3.90 0.00", "C 2.98 -1.72 0.00", "C 4.27 0.37 0.00", "C 3.06 2.49 0.00", "C -4.27 -0.37 0.00", "C -4.30 -1.79 0.00", "C -3.06 -2.49 0.00", "C -3.04 0.30 0.00", "O -1.86 -0.41 0.00", "C -2.98 1.72 0.00", "C -0.63 -3.90 0.00", "C 0.59 -4.62 0.00", "C -1.84 -1.78 0.00", "C -0.63 -2.48 0.00"], "landing_from_above": ["Ag 0.00 -0.01 2.31", "C -1.78 2.49 0.01", "O -0.58 1.81 0.00", "C -1.82 3.88 0.01", "C 1.82 -3.88 0.01", "O 0.58 -1.81 0.00", "C 1.78 -2.49 0.01", "O 1.86 0.41 0.01", "C 3.05 -0.30 0.01", "C 0.63 2.49 0.00", "C 1.84 1.79 0.00", "C 0.63 3.90 -0.01", "C 2.98 -1.72 0.02", "C 4.27 0.37 0.01", "C 3.07 2.50 -0.01", "C -4.27 -0.37 0.01", "C -4.30 -1.79 0.00", "C -3.07 -2.50 -0.01", "C -3.05 0.30 0.01", "O -1.86 -0.41 0.00", "C -2.98 1.72 0.01", "C -0.63 -3.90 -0.01", "C 0.59 -4.62 0.00", "C -1.84 -1.79 -0.01", "C -0.63 -2.49 -0.01"], "top_of_the_path": ["Ag 0.02 -0.09 -1.61", "C -1.81 2.51 -0.14", "O -0.59 1.82 -0.11", "C -1.82 3.90 -0.04", "C 1.83 -3.90 0.06", "O 0.60 -1.84 0.06", "C 1.81 -2.51 0.05", "O 1.85 0.41 -0.10", "C 3.06 -0.32 -0.02", "C 0.62 2.50 -0.01", "C 1.84 1.80 -0.01", "C 0.62 3.91 0.03", "C 3.00 -1.73 0.01", "C 4.27 0.36 0.00", "C 3.06 2.50 0.03", "C -4.28 -0.35 -0.18", "C -4.28 -1.78 -0.07", "C -3.05 -2.50 0.05", "C -3.08 0.36 -0.45", "O -2.05 -0.31 -0.91", "C -3.01 1.77 -0.23", "C -0.61 -3.95 0.10", "C 0.61 -4.64 0.08", "C -1.80 -1.87 0.13", "C -0.62 -2.54 0.09"]}, "run_times": ["relaxation with r²SCAN+rVV10 in our DFT code (2 atoms): 4 s on 8 vCPUs (AMD EPYC).", "starting structures, relaxed by the learned potential PET-MAD-S 1.6 (70 atoms): 58 s on 4 vCPUs (AMD EPYC).", "r²SCAN+rVV10 relaxations in our DFT code, with searches for lower electronic states, 10 runs (70 to 71 atoms): 95 to 375 s each on 16 vCPUs (AMD EPYC, Intel Xeon).", "a search for resting places and paths, by the learned potential PET-MAD-S 1.6 (71 atoms): 1,069 s on 8 vCPUs (AMD EPYC).", "r²SCAN+rVV10 climbing elastic band in our DFT code, with a search for lower electronic states at its top, 4 runs (71 atoms): 1,154 to 1,612 s each on 16 vCPUs (AMD EPYC).", "single points in our DFT code, with searches for lower electronic states, by r²SCAN+rVV10, rev-vdW-DF2, RPBE, 5 runs (1 to 71 atoms): 50 to 532 s each on 16 vCPUs (AMD EPYC, Intel Xeon 6975P-C).", "HSE06+rVV10 single point in our DFT code, started from r²SCAN+rVV10's, with searches for lower electronic states, 4 runs (1 to 71 atoms): 18 to 37 s each on one H200.", "single points in our DFT code, with searches for lower electronic states, by r²SCAN+rVV10 (70 atoms): 132 s on 16 vCPUs (AMD EPYC).", "r²SCAN+rVV10 relaxation of the solid metal in our DFT code (1 atoms): 17 s on 8 vCPUs (AMD EPYC)."]}